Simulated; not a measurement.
{"formula": "Cu8SiSe6", "space_group": "Pmn2_1", "property": "band gap under pressure", "method": {"name": "r²SCAN, from cells of slightly less and more volume with the shape and atoms relaxed, at 0 K", "program": "dft", "known_error": "In our tests of r²SCAN on nine mostly stiff crystals without moments, the gap's dE/d ln V was on average 1.0 eV from the measured one and its dE/dP 7 meV per GPa, though a soft crystal's error per GPa can be many times that."}, "notes": ["The remaining notes are on the crystal's structure and ground state.", "r²SCAN puts Cu's and Ag's filled d levels too high, so such a compound's gap is typically 0.6 to 1.1 eV too narrow, and can close."], "caution": "Some of these results are doubtful; see the notes after them.", "structure": {"cell": {"a": 7.23, "b": 7.201, "c": 10.213}, "sites": [["Cu", "2a", 0, 0.0866, 0], ["Cu", "2a", 0, 0.2516, 0.442], ["Cu", "4b", 0.2176, 0.601, 0.8134], ["Cu", "4b", 0.1886, 0.6492, 0.1274], ["Cu", "4b", 0.1868, 0.0032, 0.2069], ["Si", "2a", 0, 0.7547, 0.4762], ["Se", "2a", 0, 0.2838, 0.207], ["Se", "2a", 0, 0.5035, 0.6096], ["Se", "2a", 0, 0.7589, 0.9555], ["Se", "2a", 0, 1.0077, 0.6029], ["Se", "4b", 0.2396, 0.2519, 0.8557]], "relaxed_in": "r²SCAN", "starting_structure": "a measured one from the Crystallography Open Database"}, "values": {"gap_slope_with_pressure_meV_per_GPa": null, "gap_slope_with_log_volume_eV": null, "least_direct_gap_slope_with_log_volume_eV": null, "hydrostatic_bulk_modulus_GPa": null}, "ground_state": {"method": "r²SCAN", "program": "dft", "energy_above_hull_meV_per_atom": 74, "band_gap_eV": 0.59, "magnetic_order": "none"}, "notes_on_the_results": {"notes": ["Under pressure the cell has a strain that costs next to nothing, so no slope is given.", "Its elastic constants didn't settle whether the structure is mechanically stable, and these results are for it with its symmetry kept."]}, "run_times": {"this_property": ["r²SCAN relaxation in a fixed cell, 4 runs (30 atoms, 72 k-points): from 62 s (5 steps) to 2.6 min (9 steps) on 16 vCPUs (AMD EPYC), summing to 7.3 min."]}}